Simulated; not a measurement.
{"film": "amorphous In–Ga–Zn oxide (In:Ga:Zn = 1:2:1)", "defect": "one added H", "series": "Added H atoms in amorphous In–Ga–Zn oxide (In:Ga:Zn = 1:2:1), from site to site", "method": "Plane-wave PAW DFT in our DFT code, at the one k-point (¼, ¼, ¼) and at the film's own fixed lattice. r²SCAN found the structures, with the middle of a smooth cutoff at 330 eV in the searches and then at 540 eV. HSE06, DD-PBE0 and HISS are single points at those structures, at 510 eV. DD-PBE0 has 1/ε∞ = 0.287 of exact exchange, by the film's calculated ε∞, and HISS is a double range-separated hybrid. An even number of electrons was relaxed without spin, and then tested for a lower magnetic state in r²SCAN, but in the hybrids only at saddles with a narrow gap. \"HSE06, relaxed\" is no single point, but has each structure converged again in HSE06. At each charge DFT relaxed starting structures about the site, and for a full shell that stayed there a learned potential proposed more. The lowest form at the site was taken, which needn't be the lowest in the cell. Where hops were searched, it then settled, step by step, into any lower minimum that it reaches with its electrons kept, either over less than 0.2 eV or, if that minimum is no hop away, by a way no higher than its lowest hop. Values are for the settled form unless they say otherwise. H was searched throughout one sphere, of radius 3.5 Å about an O, so its forms lie at different places. At +1 it's a hydroxyl. At −1 it was searched as H⁻ on metal, and separately as a hydroxyl beside two electrons that metals trap within 4.2 Å of the H, and a level takes the lower of those in each method unless it says otherwise. That second search mostly began by drawing two metals together as the O between them made way. It had no learned potential, hops or settling, so how fast its form arises is unknown, and charge 0 wasn't started from it. A formation energy has the Fermi level at the conduction edge, counts O from ½O₂ and H from ½H₂ at rest, and has Kumagai and Oba's correction for a charge's images. A level (q/q′) is the Fermi level at which those charges tie. Levels are counted from the same method's conduction edge in the perfect cell, with its atoms at rest, so a negative one is in the gap and a positive one in the band. That edge is at Γ, from a 2×2×2 mesh. Electrons that spread over more than a quarter of the atoms are the band's, and give no value. Atoms' shares and charges, lengths and harmonic wavenumbers are r²SCAN's. A free energy adds the ideal gas and three modes for each atom that comes or goes, and no other change in the film's vibrations or edges. To see whether the glass itself had relaxed, each full shell's form was undone, with any missing O put back in the best of up to 25 holes. A form one hop away wasn't, and may include such a gain. It's the end of one of the lowest few hops, and others may end lower. In, Ga and Zn count as bonded to O within 2.65, 2.35 and 2.5 Å, and to H within 2.45, 2.2 and 2.25. A bond to O is broken or made if it passes that by 0.15 Å on both sides. Coordinates are in Å from the O, the vacant site, the H or the middle of two H.", "film's_making": "The film is modelled by 8 cubic, periodic and stoichiometric cells of 171 atoms, with no surface and no hydrogen of their own. A learned potential cooled each from a melt, at 10 K/ps from 1,900 to 700 K, at no pressure. r²SCAN relaxed the cells to zero pressure, though a cube keeps a shear stress of about 1 GPa, and aged them: it put a vacancy (neutral, and +2) or a proton at each O, or a hydride beside each metal atom, relaxed, undid that and relaxed again, and kept any form that was over 0.04 eV lower with no O–O or metal–metal bond. A wider search can still find lower ones. A sputtered or ALD film isn't made so, and its structure may differ.", "known_errors": "At 34 sites r²SCAN's search was repeated with twice the effort and another seed. Of their 60 forms, 49 kept their energy within 0.05 eV. Seven came out lower, by up to 0.4 eV (about 30% of r²SCAN's gap), and four higher, by up to 0.75. Forms in five compositions were relaxed again in cells eight times as large, in r²SCAN at the lower cutoff and with no new search. Some bare vacancies then gave their electrons to the band, and fell by 0.4 to 1.5 eV (30% of r²SCAN's gap or more), so the small cell can hold forms that a film wouldn't. They were all three neutral ones whose filled level lay within 0.3 eV of the conduction edge, three of 13 from there to 0.7, and seven of nine at +1 within 0.6, but none of 13 deeper forms. With electrons kept at the defect, 39 levels moved by 0.05 eV (root mean square; 4% of that gap), and 81 formation energies by 0.06, but 20 others, in which more than five atoms move over 0.5 Å, by 0.18 (15%). At the same structures, 16 r²SCAN levels differed in VASP by 0.04 eV, and 40 formation energies by 0.07 (root mean squares; 3 and 5% of the gap). From each method's conduction edge, 29 levels lay on average 0.57 eV higher in r²SCAN than in the RPA with G₀W₀'s edge, and 0.40 higher in HSE06 (19 and 14% of G₀W₀'s gap). DD-PBE0's and HISS's differed from the RPA's by 2 and 5% of it (root mean squares), though their gaps are 17% wider. Those tests were made before the hydroxyl was searched at −1. With about twice the starts its energy stayed within 0.05 eV at 17 of 24 sites, fell at six, by up to 0.3 eV (about 25% of r²SCAN's gap), and rose at one, by 0.4. A site then also starts from the whole cell's other minima, which lowered about one in eight, by a median of 0.3 eV and up to 1.2. Others may be missed by as much. In cells eight times as large, 20 forms with two electrons trapped beside one H were relaxed again too. Five of the nine whose filled level lay over r²SCAN's conduction edge or within 0.3 eV of it gave them to the band, but none of 11 deeper ones. With their electrons kept, their levels moved by 0.05 eV (root mean square; 3% of r²SCAN's gap). With the hydroxyl, 13 r²SCAN levels differed in VASP by 0.02 eV (2% of the gap), and 11 lay on average 0.57 eV over the RPA's, HSE06's 0.36 over, DD-PBE0's 0.04 under and HISS's 0.06 over (19, 12, 1 and 2% of G₀W₀'s gap). The correction for images puts its whole charge at the H, which by a model of two point charges lowers its level by about 0.02 eV.", "lab_check": "We found no measured thermodynamic level or formation energy of this defect in an amorphous film, so those and their trends with composition are unchecked. r²SCAN and HSE06 make H a shallow donor in crystalline ZnO, In₂O₃ and β-Ga₂O₃, as H or muonium is observed to be, while DD-PBE0 and HISS put its (+1/−1) level 0.3 eV under β-Ga₂O₃'s conduction edge. In dense amorphous InGaZnO₄ each method makes the lowest H⁺ stabler than the lowest H⁻ up to the conduction edge, in all eight cells, and in HSE06 no neutral atom was stable at any of 58 sites, as measured carriers and muons imply. A hydroxyl beside two trapped electrons, which was searched after that check, is stabler than the cell's lowest H⁺ at the edge in one of them in DD-PBE0 and HISS, and in none in r²SCAN or HSE06. With no bar set, H⁻'s filled level there (at the 50 or so sites where it stood out from the valence band) was on average 27% shallower in HSE06 than a measured state that grows with H but may be OH's, and 3 to 6% deeper in HISS and DD-PBE0. Five of hydrogen's harmonic wavenumbers in crystalline ZnO and In₂O₃ were 5.3% from measured ones in r²SCAN (root mean square, with the stretches' anharmonicity taken out), which just misses our bar of 5%. HSE06's gap of amorphous InGaZnO₄ is 21% under measured ones, and DD-PBE0's and HISS's are 8 to 9% over.", "cell": {"atoms": "In18 Ga36 Zn18 O99", "side_Å": 13.02, "film's_density_g/cm³": 5.66}, "site": "cell 6, site 119, an O that was chosen at random, apart from its cell's others", "cell's_gap_eV": {"r²SCAN": 1.63, "HSE06": 2.75, "DD-PBE0": 3.81, "HISS": 3.72, "HSE06, relaxed": 2.82}, "calculated_static_permittivity_in_the_correction": 12.2, "charges": [{"charge": "+1", "starting_structures": "55, of which 14 went to another place or bonding", "hydrogen_is": "a hydroxyl", "hydrogen": [{"nearest_O_Å": 1.005, "next_O_Å": 1.61, "between_those_O_Å": 2.61, "nearest_O's_metals": "Ga at 1.88 Å (4 O), In at 2.11 Å (4 O)", "Bader_charge_e": 0.63}], "from_the_chosen_site_Å": 1.84, "film's_change": {"furthest_move": "O by 0.44 Å", "bonds_broken": "1 In–O"}, "atoms_within_3.5_Å_xyz": "H 0.00 0.00 0.00; O -0.02 -0.38 -0.93; O 0.25 0.58 1.48; Ga 0.09 -2.25 -0.95; Ga 2.03 0.19 1.37; In -1.58 0.64 -1.90; O 2.30 -1.17 0.14; Ga -0.75 -0.69 2.49; O -1.85 2.03 -0.39; O -2.34 -0.78 1.63; In -0.43 2.87 0.93; In 2.81 -0.57 -1.79; O -1.64 -2.75 -1.31", "H's_wavenumbers_cm⁻¹": [2904, 1245, 1005], "formation_energy_eV": {"r²SCAN": -0.54, "HSE06": -0.31, "DD-PBE0": 0.14, "HISS": 0.08, "HSE06, relaxed": -0.28}, "of_which_the_images'_correction_in_r²SCAN_eV": 0.11, "to_add_for_a_free_energy_eV": {"for its H, against 0.05 bar of H₂": {"100 °C": 0.44, "250 °C": 0.56}}}, {"charge": "0", "searched_without": "any start from the hydroxyl beside trapped electrons, which with one electron may be a form too, and the lowest", "starting_structures": "2, of which 1 gave electrons to the conduction band", "hydrogen_is": "H on metal", "hydrogen": [{"nearest_O_Å": 2.433, "its_metals": "Ga at 1.68 Å (4 O), Ga at 1.83 Å (4 O)", "Bader_charge_e": -0.38}], "from_the_chosen_site_Å": 2.52, "film's_change": {"furthest_move": "Zn by 1.03 Å", "move_over_0.5_Å": "1 Zn, 2 In and 1 O", "bonds_broken": "2 In–O and 1 Zn–O", "bonds_made": "1 In–O and 2 Zn–O"}, "formation_energy_eV": {"r²SCAN": 2.29, "HSE06": 2.95, "DD-PBE0": 3.1, "HISS": 3.39}}, {"charge": "−1", "searched_as": "H⁻ on metal", "starting_structures": "45, of which 8 went to another place or bonding and 4 gave electrons to the conduction band", "hydrogen_is": "H on metal", "hydrogen": [{"nearest_O_Å": 2.444, "its_metals": "Ga at 1.63 Å (4 O), Ga at 1.77 Å (4 O)", "Bader_charge_e": -0.48}], "from_the_chosen_site_Å": 2.48, "film's_change": {"furthest_move": "Zn by 0.95 Å", "move_over_0.5_Å": "1 Zn, 2 In and 1 O", "bonds_broken": "2 In–O and 1 Zn–O", "bonds_made": "1 In–O and 2 Zn–O"}, "atoms_within_3.5_Å_xyz": "H 0.00 0.00 0.00; Ga 0.37 -0.47 -1.52; Ga -0.48 0.64 1.58; O 0.51 -0.80 2.25; O -2.18 0.88 0.92; O 0.64 1.34 -2.12; O 0.57 2.20 1.24; O 0.61 -2.37 -0.90; O 2.56 0.38 -0.63; O -1.33 -1.03 -2.15; Ga 2.17 1.74 0.57; In 0.47 -2.63 1.28; O -1.58 -2.55 0.64; Ga -1.46 -2.62 -1.20; O 1.75 -0.92 -2.87", "H's_wavenumbers_cm⁻¹": [1893, 791, 700], "highest_filled_Kohn–Sham_level_with_over_8%_on_H,_where_near_or_over_the_valence_edge_eV": {"r²SCAN": -1.24, "HSE06": -2.2, "DD-PBE0": -3.23, "HISS": -3.04, "HSE06, relaxed": -2.24}, "formation_energy_eV": {"r²SCAN": 1.01, "HSE06": 0.85, "DD-PBE0": 0.4, "HISS": 0.55, "HSE06, relaxed": 0.81}, "of_which_the_images'_correction_in_r²SCAN_eV": 0.11, "to_add_for_a_free_energy_eV": {"for its H, against 0.05 bar of H₂": {"100 °C": 0.33}}}, {"charge": "−1", "searched_as": "a hydroxyl beside two trapped electrons", "starting_structures": "99, of which 30 gave electrons to the conduction band, 27 went to another place or bonding and 2 trapped their charge elsewhere in the film", "hydrogen_is": "a hydroxyl", "hydrogen": [{"nearest_O_Å": 0.969, "next_O_Å": 1.94, "between_those_O_Å": 2.48, "nearest_O's_metals": "Ga at 1.88 Å (5 O), Ga at 1.98 Å (5 O)", "Bader_charge_e": 0.59}], "trapped_electrons": {"of_the_highest_filled_level": "In with 3 O has 21% (and gains 0.70 e), In with 4 O has 13% (and gains 0.46 e)", "closest_of_those_metals": "In–In at 2.84 Å, against 3.60 in the perfect film"}, "from_the_chosen_site_Å": 2.98, "film's_change": {"furthest_move": "O by 3.67 Å", "move_over_0.5_Å": "5 O, 2 Zn and 3 In", "bonds_broken": "4 In–O, 1 Ga–O and 3 Zn–O", "bonds_made": "1 In–O, 3 Ga–O and 2 Zn–O"}, "atoms_within_3.5_Å_xyz": "H 0.00 0.00 0.00; O 0.96 -0.02 0.13; O -0.95 0.49 1.62; Ga 0.85 0.33 2.07; Ga 1.67 -0.78 -1.44; O -0.02 -1.44 -1.98; O -1.36 1.29 -1.70; Zn -1.85 -0.63 -2.02; Zn -1.68 2.18 1.14; In 0.52 2.40 -1.78; Ga -0.13 -2.97 -0.90; O -0.21 -2.95 0.95; O 1.95 0.97 -2.21; O 1.96 1.86 1.78; Zn -2.30 -0.68 2.22; O 1.94 -2.62 -0.63; O 1.89 -1.13 2.55", "H's_wavenumbers_cm⁻¹": [3662, 1028, 626], "trapped_electrons'_Kohn–Sham_level_eV": {"r²SCAN": -0.78, "HSE06": -1.5, "DD-PBE0": -2.46, "HISS": -2.11, "HSE06, relaxed": -1.54}, "formation_energy_eV": {"r²SCAN": 0.29, "HSE06": 0.06, "DD-PBE0": -0.37, "HISS": -0.12, "HSE06, relaxed": 0.03}, "of_which_the_images'_correction_in_r²SCAN_eV": 0.1, "relaxed_at_+1,_in_r²SCAN_at_the_lower_cutoff": {"over_the_form_given_at_+1_eV": 1.59, "film's_furthest_atom_from_its_first_place_Å": 4.08}}], "level_(+1/−1)_from_the_conduction_edge_eV": {"r²SCAN": 0.42, "HSE06": 0.18, "DD-PBE0": -0.25, "HISS": -0.1, "HSE06, relaxed": 0.16}, "that_level_with_each_form_at_−1_eV": {"searched as H⁻ on metal": {"r²SCAN": 0.77, "HSE06": 0.58, "DD-PBE0": 0.13, "HISS": 0.24, "HSE06, relaxed": 0.55}, "searched as a hydroxyl beside two trapped electrons": {"r²SCAN": 0.42, "HSE06": 0.18, "DD-PBE0": -0.25, "HISS": -0.1, "HSE06, relaxed": 0.16}}, "stable_charge_at_the_conduction_edge,_before_any_hop": {"r²SCAN": "+1", "HSE06": "+1", "DD-PBE0": "−1", "HISS": "−1", "HSE06, relaxed": "+1"}, "those_methods_agree_on_it": false, "notes": ["At charge 0, in relaxed HSE06, the electrons lie in the conduction band, so there is no value.", "At charge 0, the program warns of gap_may_close in HSE06 and relaxed HSE06.", "At charge 0, relaxing in HSE06 led to another structure, with a move of 1.8 Å, so that has no value.", "In the second form at −1, the film doesn't go back once the defect is undone, but in r²SCAN stays 2.07 eV over where it began."], "note_on_the_runs": "A run of rough relaxations has up to four, with the time of all and the steps of the longest.", "run_times": ["rough r²SCAN relaxations of a search, in our DFT code, 32 runs (171 to 172 atoms): 49 to 625 s each on 8 vCPUs (AMD EPYC, Intel Xeon).", "relaxations with a learned potential, and not DFT, 2 runs (172 atoms): 7 s each on one shared H100.", "r²SCAN relaxation and single point, in our DFT code, 7 runs (171 to 172 atoms): 233 to 581 s each on 8 vCPUs (AMD EPYC, Intel Xeon).", "single points in HSE06, DD-PBE0, HISS, with the search for lower states, in our DFT code, 4 runs (171 to 172 atoms): 40 to 213 s each on one H200.", "HSE06 relaxation and single point, in our DFT code, 4 runs (171 to 172 atoms): 22 to 82 s each on one H200.", "r²SCAN force constants by finite differences, in our DFT code, 3 runs (172 atoms): 354 to 1,218 s each on 8 vCPUs (AMD EPYC, Intel Xeon).", "the molecule H₂ in each method, in our DFT code (2 atoms): 43 s on one H200.", "rough r²SCAN relaxations of a search, in our DFT code, 27 runs (171 to 172 atoms): 192 to 2,195 s each on 4 vCPUs (AMD EPYC, Intel Xeon).", "single points in HSE06, DD-PBE0, HISS, with the search for lower states, in our DFT code (172 atoms): 68 s on one H100.", "HSE06 relaxation and single point, in our DFT code (172 atoms): 35 s on one H100.", "single points in r²SCAN, HSE06, DD-PBE0, HISS, with the search for lower states, in our DFT code (171 atoms): 139 s on one H200.", "single points in HSE06, with the search for lower states, in our DFT code (171 atoms): 38 s on one H200."]}